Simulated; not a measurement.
{"formula": "Cs3KCu2Cl6", "space_group": "P-3m1", "property": "relaxed structure and formation energy", "method": {"name": "r²SCAN+rVV10", "program": "dft"}, "notes": ["A learned potential took the relaxation's first steps, and DFT finished it. No distortion of lower symmetry was looked for, except any that an order of spins or orbitals brings, so the crystal may be unstable against one.", "The hull is built from a list of measured and predicted phases of these elements, in the same method. Most of those were relaxed by a learned potential and then loosely by DFT, which in a few left the potential's cell as it was.", "In our tests the cohesive energies of 22 transition metals missed by 0.4 eV per atom on average, and a compound carries its elements' errors in proportion.", "A label such as Cs1 counts that element's sites, in the structure's order.", "The formation energy is relative to bcc Cs, bcc K, fcc Cu and Cl₂ molecules.", "Our list of phases has no other structure of this formula, so none was compared.", "r²SCAN binds monovalent Cu in halides too weakly against divalent Cu and the metal, by 0.3 to 0.5 eV for each Cu atom in our tests against measurement. So it makes the real CuCl, CuBr and CuI unstable, and halides with less Cu too stable.", "r²SCAN+rVV10 puts Cu's and Ag's filled d levels too high, so such a compound's gap is typically 1 to 2 eV too narrow, and can close."], "values": {"formation_energy_eV_per_atom": -1.67, "energy_above_hull_meV_per_atom": 112, "cohesive_energy_eV_per_atom": 3.29, "band_gap_eV": 2.38, "gap_is_direct": true, "least_direct_gap_eV": 2.38, "density_g_per_cm3": 2.81, "volume_Å3_per_atom": 38.26, "magnetic_order": "none", "dimensions_of_bonding": 3, "is_polar": false, "nearest_neighbours_Å": {"Cu–Cl": 2.19, "K–Cl": 2.97, "Cs–Cl": 3.4, "Cs–Cu": 3.48}, "neighbours": {"Cs1": "6 Cl at 3.40 Å", "Cs2": "1 Cu at 3.48 Å and 9 Cl (6 at 3.88 and 3 at 4.01 Å)", "K": "6 Cl at 2.97 Å [KCl₆ octahedron, angles 82 to 98°]", "Cu": "3 Cl at 2.19 Å and 1 Cs at 3.48 Å [CuCl₃ trigonal plane]", "Cl": "1 Cu at 2.19 Å, 1 K at 2.97 Å and 4 Cs (1 at 3.40, 2 at 3.88 and 1 at 4.01 Å)"}, "lowest_mixture_of_other_formulas": [{"formula": "Cs3Cu3Cl8", "space_group": "C2/c", "share_of_atoms": 0.467, "formation_energy_eV_per_atom": -1.496, "structure_is_by_analogy": true}, {"formula": "CsCl", "space_group": "Pm-3m", "share_of_atoms": 0.3, "formation_energy_eV_per_atom": -2.341, "structure_is_from": "the Materials Project"}, {"formula": "KCl", "space_group": "Fm-3m", "share_of_atoms": 0.167, "formation_energy_eV_per_atom": -2.288, "structure_is_from": "the Materials Project"}, {"formula": "Cu", "share_of_atoms": 0.067}], "energy_above_that_mixture_meV_per_atom": 112}, "structure": {"cell": {"a": 7.7, "c": 8.942}, "sites": [["Cs", "1a", 0, 0, 0], ["Cs", "2d", "1/3", "2/3", 0.34], ["K", "1b", 0, 0, 0.5], ["Cu", "2d", "1/3", "2/3", 0.7291], ["Cl", "6i", 0.1691, 0.8309, 0.7159]], "relaxed_in": "r²SCAN+rVV10", "before_relaxation": {"source": "a calculated one from the Alexandria database", "space_group": "P-3m1", "cell": {"a": 7.847, "c": 9.164}, "sites": [["Cs", "1a", 0, 0, 0], ["Cs", "2d", "1/3", "2/3", 0.3314], ["K", "1b", 0, 0, 0.5], ["Cu", "2d", "1/3", "2/3", 0.7283], ["Cl", "6i", 0.1699, 0.8301, 0.719]]}}, "notes_on_the_results": {"notes": ["No moments survive from a start with parallel spins.", "The band gap is direct, at Γ. The valence bands are as high at A, to within 0.01 eV."], "on_the_method": {"known_error": "On compounds with a large volume per atom in our tests, it missed measured formation enthalpies by 0.06 eV per atom and volumes by 1.7% on average. Its competing phases and elements may have used any of our builds. Put on one zero, their energies agreed within 0.13 meV per atom in nine of ten, but about one magnetic run in fifty ended in another state."}}, "run_times": {"relaxation_and_ground_state": ["The learned potential PET-MAD, first guess at the structure, which DFT may not use (12 atoms): 14 s on 4 vCPUs (AMD EPYC).", "r²SCAN+rVV10 single point (12 atoms, 18 k-points, spin-polarised): 19 s on 4 vCPUs (Intel Xeon).", "r²SCAN+rVV10 relaxation (12 atoms, 18 k-points, 7 steps): 28 s on 4 vCPUs (Intel Xeon).", "r²SCAN+rVV10 relaxation (12 atoms, 5×5×5 k-mesh, 2 steps): 6 s on 16 vCPUs (Intel Xeon).", "r²SCAN+rVV10 single point with band energies (12 atoms, 18 k-points, bands at 44 k-points): 9 s on 16 vCPUs (Intel Xeon).", "r²SCAN+rVV10 single point with band energies (12 atoms, 18 k-points, bands at 12 k-points): 16 s on 4 vCPUs (Intel Xeon).", "Together these used 9.1 vCPU-minutes."]}}